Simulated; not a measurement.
{"formula": "K2N2F", "space_group": "C2/m", "property": "magnetic ground state among collinear orders", "method": {"name": "r²SCAN", "program": "dft", "known_error": "On insulators without a U in our tests, it told rightly whether a magnet has a net moment or is an antiferromagnet in 124 of 135, missed measured ordered moments by 0.4 μB on average, and gave an order to 9 of 22 that really have none. Its competing phases and elements may have used any of our builds. Put on one zero, their energies agreed within 0.13 meV per atom in nine of ten, but about one magnetic run in fifty ended in another state."}, "notes": ["The moments are spins alone, and a site's is that within a sphere whose radius is about 0.4 of its atom's shortest bond."], "caution": "Some of these results are doubtful; see the notes after them.", "values": {"magnetic_order": "antiferromagnetic", "kind_of_order_is_decided_in_this_method": true, "net_moment_μB_per_formula_unit": 0.0, "site_moments_μB": {"N": [0.12, -0.12]}, "list_of_orders": [{"order": "spins opposed in none of the N–N pairs at 3.29 Å and all at 6.51 Å", "energy_meV_per_magnetic_atom": -0.2}, {"order": "parallel spins", "energy_meV_per_magnetic_atom": 0}, {"order": "spins opposed in half of the N–N pairs at 3.29 Å and all at 6.51 Å", "energy_meV_per_magnetic_atom": 1.2}, {"order": "the ground state's order (spins opposed in half of the N–N pairs at 3.29 Å and none at 6.51 Å)", "energy_meV_per_magnetic_atom": 1.2}]}, "structure": {"cell": {"a": 7.013, "b": 3.858, "c": 7.495, "beta": 113.34}, "sites": [["K", "4i", 0.2467, 0, 0.7873], ["N", "4i", 0.4501, 0, 0.5467], ["F", "2a", 0, 0, 0]], "relaxed_in": "r²SCAN", "starting_structure": "a calculated one from the Alexandria database"}, "ground_state": {"method": "r²SCAN", "program": "dft", "energy_above_hull_meV_per_atom": 34}, "notes_on_the_results": {"notes": ["By their coarse meshes of k-points, the list's energies can be several meV off.", "Spins are parallel out to 1.17 Å, and opposed in half of the N–N pairs at 3.24 Å and in all at 3.86 Å. Each spin is spread over several atoms or lies between them. The spin density's absolute value adds up to 0.81 μB per formula unit, and the moments within atomic spheres, without their signs, to 0.25. The state that counts as parallel spins has a net moment of 0.97 μB per formula unit.", "This is the lowest state found from 17 collinear starts. The list's distances and energies, per N, are from rougher runs with fewer k-points, on the structure relaxed from parallel spins. With the two compared states relaxed and with the full k-points, this state lies 3.9 meV per N below parallel spins. Most of the moment lies outside the spheres of the atoms that count as magnetic, so these energies aren't couplings between those atoms' spins. The list leaves out the starts that lost their opposed spins, or that were compared only on other k-points, and some higher states. With the full k-points, the start that is lowest in the list ends 1.6 meV per N above this order, before either is relaxed. On the structure relaxed from parallel spins, this order lies 1.7 meV per N below them with the full k-points, and 1.6 below them with a finer mesh.", "In its magnetic order, a distortion strains the crystal by up to 0.6%, which is averaged out in the structure that is given.", "In r²SCAN, a gap as narrow as this crystal's is often half the real one, or less."]}}